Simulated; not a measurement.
{"material": "amorphous Si₇₇Al₂₃ oxide", "family": "silicate, aluminate and oxynitride glasses", "design": {"Al": 23, "Mg": 0, "Sr": 0, "La": 0, "Y": 0, "Sc": 0, "Ta": 0, "Ti": 0, "nitrogen": 0}, "nominal_atomic_percent": {"Si": 26.69, "Al": 7.97, "O": 65.34}, "method": "A learned potential (a NEP fitted to r²SCAN) cooled 16 melts of about 401 atoms from 3970 K at 7 K/ps in LAMMPS. Anions were kept from pairing in the melts, and any percentage of N in the name is of the anions. The densities and neighbours are the potential's, at 300 K, over the 16 that stayed amorphous. The mean coordination counts the anions around a cation, which lie within 2.4 Å of Al and 2.1 Å of Si. The neighbours are counted in the same way. The rest are means over small cells, which the potential quenched faster. r²SCAN in the DFT code relaxed the atoms without spin, in a cell whose volume the potential had set, and HSE06 was run on the result. A gap lies between a cell's highest filled and lowest empty levels at Γ, so tail and defect states count. The formation energy is from the elements' crystals and O₂ and N₂ molecules, with no correction. The quench is many orders of magnitude faster than any real melt's, and the glass has no hydrogen or pores, so a deposited film may be denser or lighter. This composition may crystallise or unmix when it is really melted.", "check_against_measurements": {"summary": "This method's density was compared with 56 measurements on bulk silicate, aluminate and oxynitride glasses, of which 23 were new after the potential's last refit. It was 4% low on average and 11% low at worst, in the only glass with Ta, and a change between two glasses was off by 3.7% (root mean square). Only one glass had Ti, and every one with nitrogen also had Mg, Sr, Sc, Y or La. The number density is the same quantity over the known mean mass, so it has the same errors. No deposited film was compared, and nor was any gap, formation energy or coordination number.", "properties": {"density": {"bar": "met", "least_change_taken_as_resolved": "8%"}, "number density": {"bar": "met", "least_change_taken_as_resolved": "8%"}}}, "density_g_per_cm3": {"mean": 2.3, "standard_error": 0.009}, "atoms_per_nm3": {"mean": 68.895, "standard_error": 0.283}, "mean_coordination": {"mean": 4.02, "standard_error": 0.004}, "formation_energy_ev_per_atom": {"mean": -2.938, "standard_error": 0.003}, "r2scan_gap_ev": {"mean": 4.928, "standard_error": 0.131}, "hse06_gap_ev": {"mean": 6.043, "standard_error": 0.131}, "each_glass_density_g_per_cm3": [2.349, 2.288, 2.304, 2.252, 2.302, 2.332, 2.298, 2.334, 2.217, 2.327, 2.294, 2.29, 2.371, 2.281, 2.28, 2.274], "neighbours": {"Al": {"O": {"number": 4.078, "distance_angstrom": 1.794}}, "Si": {"O": {"number": 4.002, "distance_angstrom": 1.627}}}, "small_cells": {"asked": 6, "relaxed": 6, "with_hse06": 6, "whose_relaxation_ended_early": 0, "with_crystalline_order": 0}, "run_times": ["a learned potential's quench at 7 K/ps in LAMMPS, 4 melts to a run, 4 runs (401 atoms): 4,565 to 4,674 s each on 4 vCPUs (AMD EPYC).", "a learned potential's quench of 6 small cells in LAMMPS (78 atoms): 256 s on 4 vCPUs (AMD EPYC).", "r²SCAN relaxation, 6 runs (78 atoms): 15 to 32 s each on 16 vCPUs (AMD EPYC, Intel Xeon).", "r²SCAN single point, 6 runs (78 atoms): 5 to 8 s each on 16 vCPUs (AMD EPYC).", "HSE06 single point, 6 runs (78 atoms): 12 to 30 s each on 16 vCPUs (AMD EPYC, Intel Xeon)."]}